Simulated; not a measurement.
{"formula": "OsAl2", "space_group": "I4/mmm", "property": "Bader charges", "method": {"name": "r²SCAN, with Bader's analysis of the density", "program": "our DFT code", "known_error": "In our tests on over 100 crystals, our DFT code's and VASP's mean charges of an element differed by 0.01 e in the median, and by about 0.3 e at most, in perchlorates, where our DFT code's match a calculation with all the electrons."}, "notes": ["A Bader charge is not an oxidation state: in a salt it's usually smaller, and in an alloy it also counts how the atoms share the space.", "Our own script averages the atoms' charges, and gives any maximum of the density on a bond between two like atoms of a non-metal or metalloid to those atoms.", "The values leave out spin–orbit coupling.", "The remaining notes are on the crystal's structure and ground state.", "In an intermetallic compound, boride, carbide or silicide of a transition metal, the gap in r²SCAN can be too wide as well as too narrow."], "structure": {"cell": {"a": 3.157, "c": 8.31}, "sites": [["Os", "2a", 0, 0, 0], ["Al", "4e", 0, 0, 0.3387]], "relaxed_in": "r²SCAN", "starting_structure": "a calculated one from the Materials Project"}, "values": {"mean_charges_e": {"Os": -3.94, "Al": 1.97}, "mean_basin_volumes_Å3": {"Os": 30.3, "Al": 5.5}}, "ground_state": {"method": "r²SCAN", "program": "our DFT code", "energy_above_hull_meV_per_atom": 0, "magnetic_order": "none"}, "notes_on_the_results": {"notes": ["The remaining notes are on the crystal's structure and ground state.", "An estimate puts this formula's other structure higher. It rests on a stored DFT result in VASP's r²SCAN+rVV10, shifted by a fit to the scale of our DFT code's r²SCAN. Only the shift depends on a structure that a learned potential relaxed."]}, "run_times": {"this_property": ["Our DFT code, r²SCAN single point with Bader charges (3 atoms, 864 k-points): 4 s on 4 vCPUs (Intel Xeon)."]}}